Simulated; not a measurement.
{"formula": "UHTeI", "space_group": "R3m", "property": "electric field gradients and quadrupole couplings", "method": {"name": "r²SCAN+rVV10", "program": "dft", "known_error": "In our tests on 74 crystals, none a known magnet or with a U, 83 quadrupole couplings lay typically 10% from the measured ones, but small ones can be far off, and in four salts with nearly degenerate d orbitals Fe's Mössbauer splittings were mostly 1.6 to 3 times too large."}, "notes": ["The gradients are for atoms at rest. Vzz is the tensor's principal value of largest size. A coupling is the size of eQVzz/h, for the isotope's tabulated quadrupole moment Q (Stone, IAEA, INDC(NDS)-0833, 2021).", "Spin–orbit coupling is left out, which can move the gradients at and beside U, Te and I. In our tests it moved some heavy elements' by next to nothing, and Bi's in Bi₂Se₃ by over half.", "The gradients are those of the magnetic state, whose order, uneven filling of the orbitals or slight distortion can give a site a gradient or an asymmetry that the structure's symmetry forbids. Where it makes a site's atoms differ, the largest is given. An NQR line leaves out the hyperfine field of that order, which would split it.", "Our tests had no ²H.", "The remaining notes are on the crystal's structure and ground state.", "A partly filled 5f shell has several states in r²SCAN, and a calculation can end in one that is up to 0.1 eV per atom above the lowest, with another gap and another ranking of the magnetic orders. In our tests, r²SCAN's volumes for metals with moments on uranium ran from 4% too small to 7% too large.", "DFT can miss strong correlation in the 5f bands of uranium, so the real states at the Fermi level may be quite different.", "r²SCAN+rVV10 can give a metal moments that are too large, or that the real one lacks, and can choose the wrong order."], "caution": "Some of these results are doubtful; see the notes after them.", "structure": {"cell": {"a": 3.982, "c": 22.753}, "sites": [["U", "3a", 0, 0, 0], ["H", "3a", 0, 0, 0.3299], ["Te", "3a", 0, 0, 0.7556], ["I", "3a", 0, 0, 0.5709]], "relaxed_in": "r²SCAN+rVV10", "starting_structure": "a calculated one from the Alexandria database"}, "values": {"sites": {"U": {"Vzz_1e21_V_per_m2": null}, "H": {"Vzz_1e21_V_per_m2": -0.44, "asymmetry": 0.0, "isotope": "2H", "quadrupole_coupling_size_MHz": 0.03, "highest_NQR_line_MHz": 0.023}, "Te": {"Vzz_1e21_V_per_m2": -6.32, "asymmetry": 0.0}, "I": {"Vzz_1e21_V_per_m2": 3.93, "asymmetry": 0.0, "Vzz_axis": "along c", "isotope": "127I", "quadrupole_coupling_size_MHz": 65.4, "highest_NQR_line_MHz": 19.6}}}, "ground_state": {"method": "r²SCAN+rVV10", "program": "dft", "energy_above_hull_meV_per_atom": 6, "magnetic_order": "antiferromagnetic", "kind_of_order_is_decided_in_this_method": false}, "notes_on_the_results": {"notes": ["In 10²¹ V/m², Vzz comes out as +15.6 (asymmetry 0.00) at U. That isn't given as a value, since the f shell may be partly filled, and this calculation can't be relied on for which of its orbitals are filled.", "By Löwdin's projections, I's p orbital along the axis of Vzz holds 1.66 electrons, and the two across it 1.68 each on average. These counts move charge from anions to cations, so they compare only between sites with like neighbours, and to about 0.03 electron. In our tests an imbalance of under 0.2 electron followed the gradient poorly.", "At H and Te, a coarser mesh of k-points may change the gradient by up to a quarter, or by 0.04 × 10²¹ V/m² where it is small.", "The remaining notes are on the crystal's structure and ground state.", "The ground state's moments on uranium are the spins alone, without the orbital moments that spin–orbit coupling brings. The real moments on uranium, and their order, may be quite different, and in many such metals they vanish.", "The magnetic order is undecided, since the lowest states are too close to rank with confidence.", "The ground state's bands, in r²SCAN+rVV10, touch or overlap only slightly, and that functional can close a real gap.", "Spin–orbit coupling takes the ground state's density of states at the Fermi level from 0.08 to 0.06 per eV per atom."]}, "run_times": {"this_property": ["r²SCAN+rVV10 single point with electric field gradients, 2 runs (8 atoms, spin-polarised): 51 s (1,024 k-points) and 69 s (2,312 k-points) on 16 vCPUs (AMD EPYC).", "r²SCAN+rVV10 single point (8 atoms, 1,323 k-points, spin-polarised): 65 s on 16 vCPUs (AMD EPYC).", "Together these used 49 vCPU-minutes."]}}